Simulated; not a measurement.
{"formula": "Ti2N2S", "space_group": "P6_3/mmc", "property": "plasma frequency and Fermi velocity", "method": {"name": "r²SCAN", "program": "The DFT code and BoltzTraP2 26.3.1", "known_error": "In our tests on 28 metals, its plasma frequencies missed the measured ones by 13% in the median and were mostly too high, most of all in the magnets Fe and FeSn, at 1.7 and 2.6 times the measured."}, "notes": ["BoltzTraP2 interpolated the bands from 375 irreducible k-points. The sums over the Fermi surface are at 300 K, without spin–orbit coupling. The plasma frequency is Drude's, unscreened. All electrons are taken to have one mean free path λ, which isn't calculated. Correlations that make electrons heavier are left out."], "caution": "Some of these results are doubtful; see the notes after them.", "structure": {"cell": {"a": 3.389, "c": 12.107}, "sites": [["Ti", "4f", "1/3", "2/3", 0.1001], ["N", "4f", "1/3", "2/3", 0.568], ["S", "2b", 0, 0, 0.25]], "relaxed_in": "r²SCAN", "starting_structure": "a calculated one from the Alexandria database"}, "values": {"plasma_frequency_eV": 0.54, "rms_fermi_velocity_1e5_m_per_s": 2.37, "resistivity_times_mean_free_path_1e-16_ohm_m2": 433, "lowest_plasma_frequency_eV": 0.49, "highest_plasma_frequency_eV": 0.56, "resistivity_times_mean_free_path_along_best_axis_1e-16_ohm_m2": 392, "resistivity_times_mean_free_path_along_worst_axis_1e-16_ohm_m2": 546}, "ground_state": {"method": "r²SCAN", "program": "dft", "energy_above_hull_meV_per_atom": 34, "magnetic_order": "none"}, "notes_on_the_results": {"notes": ["The plasma frequency is 0.56 eV in the ab plane and 0.49 along c, with a root mean square of 0.54. On their own k-mesh, these sums have 0.024 states per eV and atom at the Fermi level.", "The resistivity times λ is 392 × 10⁻¹⁶ Ω m² in the ab plane and 546 along c, with a harmonic mean of 433.", "In this method it has few carriers, whose number rests on a slight overlap of the bands, so these figures are only rough.", "The remaining notes are on the crystal's structure and ground state.", "Learned potentials relaxed some other structures of this formula and put them higher, and DFT didn't calculate them, so one may still be lower.", "The ground state's bands, in r²SCAN, touch or overlap only slightly, and that functional can close a real gap."]}, "run_times": {"this_property": ["r²SCAN single point with band energies (10 atoms, 576 k-points, bands at 72 k-points): 17 s on 4 vCPUs (AMD EPYC).", "r²SCAN single point with band energies, 4 runs (10 atoms, 576 k-points): from 8 s (bands at 375 k-points) to 11 s (bands at 160 k-points) on 16 vCPUs (AMD EPYC), summing to 38 s.", "BoltzTraP2, band interpolation and Boltzmann transport, 3 runs (10 atoms, 4 bands): from 2 s (72 irreducible k-points) to 3 s (375 irreducible k-points) on 4 vCPUs (Intel Xeon), summing to 7 s.", "Together these used 12 vCPU-minutes."]}}